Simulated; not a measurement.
{"formula": "MoFeP", "space_group": "P2_1/m", "property": "altermagnetism and spin splitting", "method": {"name": "r²SCAN", "program": "dft", "known_error": "Its classing of a given order agreed with a second analysis for all 137 antiferromagnets in our tests, so it is as sure as the calculated order and structure."}, "notes": ["The remaining notes are on the crystal's structure and ground state.", "r²SCAN puts the magnetic metals Cr, Fe and Co too low in energy beside many of their compounds, so one that has been made can seem unstable, most of all where that element is among its competing phases.", "r²SCAN can give a metal moments that are too large, or that the real one lacks, and can choose the wrong order."], "caution": "The crystal's structure or ground state is in some doubt; see the notes after the results.", "structure": {"cell": {"a": 5.846, "b": 3.675, "c": 10.113, "beta": 90.39}, "sites": [["Mo", "2e", 0.026, 0.25, 0.2107], ["Mo", "2e", 0.5283, 0.25, 0.1207], ["Mo", "2e", 0.6478, 0.25, 0.4164], ["Fe", "2e", 0.0144, 0.25, 0.5885], ["Fe", "2e", 0.139, 0.25, 0.9596], ["Fe", "2e", 0.6374, 0.25, 0.7076], ["P", "2e", 0.2324, 0.25, 0.4141], ["P", "2e", 0.2661, 0.25, 0.7518], ["P", "2e", 0.7667, 0.25, 0.9229]], "relaxed_in": "r²SCAN", "starting_structure": "a calculated one from the Alexandria database"}, "values": {"is_altermagnet": false, "largest_spin_moment_within_a_sphere_μB": 1.5}, "ground_state": {"method": "r²SCAN", "program": "dft", "energy_above_hull_meV_per_atom": 41, "magnetic_order": "antiferromagnetic"}, "notes_on_the_results": {"notes": ["In the calculated order, spins are parallel out to 2.52 Å, and opposed in all of the Fe1–Fe1 pairs at 2.57 Å and in none at 3.67 Å. An element's sites are numbered as they come in the structure. The real crystal's pattern can be another.", "It isn't an altermagnet, since a translation takes one spin's atoms to the other's, which makes the two spins' bands the same at every k-point. None of the orders that were searched is one.", "The remaining notes are on the crystal's structure and ground state.", "Another structure of this formula, one from the Materials Project in space group Pnma, lies 25 meV per atom below the crystal."]}}